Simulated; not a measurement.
{"formula": "CrNi6Rh", "space_group": "P-6m2", "property": "Bader charges", "method": {"name": "r²SCAN, with Bader's analysis of the density", "program": "our DFT code", "known_error": "In our tests on over 100 crystals, our DFT code's and VASP's mean charges of an element differed by 0.01 e in the median, and by about 0.3 e at most, in perchlorates, where our DFT code's match a calculation with all the electrons."}, "notes": ["A Bader charge is not an oxidation state: in a salt it's usually smaller, and in an alloy it also counts how the atoms share the space.", "Our own script averages the atoms' charges, and gives any maximum of the density on a bond between two like atoms of a non-metal or metalloid to those atoms.", "Electrons between the atoms, as in an electride, count as an atom's unless the density has a maximum there.", "The remaining notes are on the crystal's structure and ground state.", "r²SCAN puts the magnetic metals Cr, Fe and Co too low in energy beside many of their compounds, so one that has been made can seem unstable, most of all where that element is among its competing phases.", "r²SCAN can give a metal moments that are too large, or that the real one lacks, and can choose the wrong order."], "caution": "The crystal's structure or ground state is in some doubt; see the notes after the results.", "structure": {"cell": {"a": 5.063, "c": 4.107}, "sites": [["Cr", "1a", 0, 0, 0], ["Ni", "3j", 0.502, 0.498, 0], ["Ni", "3k", 0.8278, 0.1722, 0.5], ["Rh", "1d", "1/3", "2/3", 0.5]], "relaxed_in": "r²SCAN", "starting_structure": "a calculated one from the Alexandria database"}, "values": {"mean_charges_e": {"Cr": 0.81, "Ni": -0.09, "Rh": -0.28}, "mean_basin_volumes_Å3": {"Cr": 10.1, "Ni": 11.1, "Rh": 14.4}}, "ground_state": {"method": "r²SCAN", "program": "our DFT code", "energy_above_hull_meV_per_atom": 73, "magnetic_order": "ferromagnetic"}, "notes_on_the_results": {"notes": ["The remaining notes are on the crystal's structure and ground state.", "The ground state leaves out spin–orbit coupling, which is strong on Rh, and can change or remove the moments, and with them the order and any gap."]}, "run_times": {"this_property": ["Our DFT code, r²SCAN single point with Bader charges (8 atoms, 1,200 k-points, spin-polarised): 4.2 min on 4 vCPUs (Intel Xeon)."]}}